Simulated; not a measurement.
{"formula": "LaIn6Bi", "space_group": "Cmmm", "property": "relaxed structure and formation energy", "method": {"name": "r²SCAN", "program": "dft", "known_error": "On alloys and other crystals with few anions or none in our tests, it missed measured formation enthalpies by 0.05 eV per atom and volumes by 1.5% on average. Its competing phases and elements may have used any of our builds. Put on one zero, their energies agreed within 0.13 meV per atom in nine of ten, but about one magnetic run in fifty ended in another state."}, "notes": ["A learned potential took the relaxation's first steps, and DFT finished it. No distortion of lower symmetry was looked for, except any that an order of spins or orbitals brings, so the crystal may be unstable against one.", "The hull is built from a list of measured and predicted phases of these elements, in the same method. Most of those were relaxed by a learned potential and then loosely by DFT, which in a few left the potential's cell as it was.", "Without spin–orbit coupling, which lowers free atoms of Tl, Pb, Bi and Po, the cohesive energy is too high.", "The states at the Fermi level are averaged over about 0.1 eV.", "A label such as In1 counts that element's sites, in the structure's order.", "Our list of phases has no other structure of this formula, so none was compared."], "structure": {"cell": {"a": 7.02, "b": 11.465, "c": 5.559}, "sites": [["La", "2a", 0, 0, 0], ["In", "4e", 0.25, 0.25, 0], ["In", "4h", 0.2876, 0, 0.5], ["In", "4j", 0, 0.2157, 0.5], ["Bi", "2b", 0.5, 0, 0]], "relaxed_in": "r²SCAN", "before_relaxation": {"source": "a calculated one from the Alexandria database", "space_group": "Cmmm", "cell": {"a": 7.232, "b": 11.439, "c": 5.489}, "sites": [["La", "2a", 0, 0, 0], ["In", "4e", 0.25, 0.25, 0], ["In", "4h", 0.2847, 0, 0.5], ["In", "4j", 0, 0.2164, 0.5], ["Bi", "2b", 0.5, 0, 0]]}}, "values": {"formation_energy_eV_per_atom": -0.224, "energy_above_hull_meV_per_atom": 119, "cohesive_energy_eV_per_atom": 2.8, "band_gap_eV": 0.0, "states_at_fermi_level_per_eV_per_atom": 0.51, "unenhanced_sommerfeld_coefficient_mJ_per_K2_per_mol_of_atoms": 1.21, "density_g_per_cm3": 7.7, "volume_Å3_per_atom": 27.96, "magnetic_order": "none", "formation_energy_with_spin_orbit_eV_per_atom": -0.223, "band_gap_with_spin_orbit_eV": 0.0, "states_at_fermi_level_with_spin_orbit_per_eV_per_atom": 0.5, "dimensions_of_bonding": 3, "is_polar": false, "nearest_neighbours_Å": {"In–In": 2.98, "In–Bi": 3.15, "La–In": 3.36}, "neighbours": {"La": "12 In (4 at 3.36, 4 at 3.44 and 4 at 3.72 Å) and 2 Bi at 3.51 Å", "In1": "6 In (4 at 3.31 and 2 at 3.51 Å), 2 La at 3.36 Å and 2 Bi at 3.36 Å", "In2": "5 In (1 at 2.98, 2 at 3.19 and 2 at 3.58 Å), 2 Bi at 3.15 Å and 2 La at 3.44 Å", "In3": "10 In at 3.19 to 3.60 Å and 2 La at 3.72 Å [distorted anticuboctahedron]", "Bi": "8 In (4 at 3.15 and 4 at 3.36 Å) and 2 La at 3.51 Å"}, "lowest_mixture_of_other_formulas": [{"formula": "In", "space_group": "Cmce", "share_of_atoms": 0.75, "formation_energy_eV_per_atom": -0.019, "lies_below_the_elements_reference": true, "structure_is_by_analogy": true}, {"formula": "LaBi", "space_group": "Fm-3m", "share_of_atoms": 0.25, "formation_energy_eV_per_atom": -1.312, "structure_is_from": "the Materials Project"}], "energy_above_that_mixture_meV_per_atom": 119}, "notes_on_the_results": {"notes": ["The values with spin–orbit coupling rest on a further run, with no atom moved. All the others leave it out. The coupling's change in the states at the Fermi level is only rough, above all near a band's edge, since its tetrahedra aren't corrected for the bands' curvature.", "The formation energy is relative to double hcp La, tetragonal In and rhombohedral Bi.", "No moments survive from a start with parallel spins."]}, "run_times": {"relaxation_and_ground_state": ["The learned potential PET-MAD, first guess at the structure, which DFT may not use (8 atoms): 10 s on 4 vCPUs (AMD EPYC).", "r²SCAN single point, 4 runs (8 atoms): from 15 s (48 k-points, spin-polarised) to 25 s (420 k-points) on 4 vCPUs (Intel Xeon), summing to 80 s.", "r²SCAN relaxation, 2 runs (8 atoms): 13 s (192 k-points, 8 steps) and 17 s (420 k-points, 7 steps) on 16 vCPUs (AMD EPYC).", "r²SCAN single point with band energies (8 atoms, 192 k-points, bands at 185 k-points): 7 s on 16 vCPUs (AMD EPYC).", "r²SCAN single point with density of states (8 atoms, 90 k-points, 720-point k-mesh for the density of states): 24 s on 4 vCPUs (Intel Xeon).", "r²SCAN+SOC single point with density of states (8 atoms, 90 k-points, 720-point k-mesh for the density of states): 21 s on 16 vCPUs (AMD EPYC).", "Together these used 23 vCPU-minutes."]}}